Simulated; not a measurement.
{"formula": "Ba4SrF10", "space_group": "I4/m", "property": "phonon spectrum", "method": {"name": "harmonic phonons by finite displacements in r²SCAN", "program": "The DFT code for the forces and phonopy 4.13 for the interpolation, with our own scripts for the force constants and sums", "known_error": "In our tests of r²SCAN on insulators without moments, the highest optical frequency at Γ, without any longitudinal shift, was typically 1.3% from the measured one (91 crystals) and the entropy at 298 K 1.2% (62), with nine in ten within about 6 and 4%, but one soft polar mode was 30% too low."}, "notes": ["The force constants are from frozen waves at 4 distinct wavevectors, on a superlattice that is at least 12 Å across.", "The LO–TO splitting is from Born charges and ε∞ found by perturbation theory with r²SCAN.", "The optical frequencies at Γ are without the shift of the longitudinal modes.", "The sums over the modes are given whether or not the crystal survives to each temperature, and leave out anharmonicity and thermal expansion.", "An instability between the calculated wavevectors could be missed, as could a weak one to a uniform strain.", "The Debye temperature is that of a Debye spectrum with the same mean frequency, and can lie far from the usual one, which rests on the sound waves.", "The dispersion's lines are in the reciprocal axes of the conventional cell, and run from Γ up to the wave that doubles the primitive cell. A point with * is interpolated, which is least sure for the lowest branches, and can make a real mode imaginary. At ζ = 0 the longitudinal modes have their shift for that direction.", "Wavevectors q are in the reciprocal axes of the conventional cell. After ≡ comes the shortest equivalent one.", "The remaining notes are on the crystal's structure and ground state.", "The gap of a halide in r²SCAN is typically 25 to 35% too narrow, by our tests."], "structure": {"cell": {"a": 9.664, "c": 6.119}, "sites": [["Ba", "8h", 0.2024, 0.3991, 0], ["Sr", "2a", 0, 0, 0], ["F", "4d", 0, 0.5, 0.25], ["F", "16i", 0.0967, 0.1931, 0.2406]], "relaxed_in": "r²SCAN", "starting_structure": "a calculated one from the Alexandria database"}, "values": {"has_imaginary_modes": false, "highest_frequency_cm-1": 349, "optical_frequencies_at_gamma_cm-1": [90, 90, 99, 99, 111, 111, 111, 132, 138, 139, 151, 151, 157, 168, 168, 171, 178, 179, 179, 183, 190, 190, 191, 196, 200, 214, 214, 216, 216, 233, 234, 252, 252, 252, 255, 257, 257, 259, 310, 312, 313, 313], "highest_longitudinal_frequency_at_gamma_cm-1": 349, "frequencies_at_zone_boundary_cm-1": {"q = (1/2, 1/2, 0)": [53, 56, 57, 61, 89, 94, 96, 98, 98, 111, 127, 130, 140, 141, 151, 163, 167, 167, 176, 179, 180, 181, 187, 189, 194, 197, 197, 211, 219, 220, 232, 232, 242, 243, 244, 246, 247, 252, 256, 259, 309, 310, 325, 333, 336], "q = (1/2, 0, 1/2)": [64, 68, 69, 70, 74, 82, 82, 91, 109, 120, 121, 133, 137, 147, 156, 174, 174, 183, 184, 187, 188, 197, 198, 203, 206, 207, 208, 213, 221, 223, 225, 226, 230, 235, 237, 245, 248, 253, 257, 258, 293, 306, 308, 321, 323], "q = (0, 0, 1) ≡ (1, 0, 0)": [72, 72, 77, 77, 78, 78, 80, 93, 99, 99, 127, 130, 139, 139, 150, 167, 176, 176, 184, 184, 184, 185, 186, 189, 193, 193, 195, 195, 203, 203, 239, 239, 241, 241, 245, 245, 245, 249, 253, 253, 324, 327, 327, 329, 330]}, "dispersion_cm-1": {"(ζ, 0, 0)": {"ζ = 0": [0, 0, 0, 90, 91, 99, 99, 111, 111, 111, 132, 138, 139, 151, 151, 157, 168, 168, 171, 178, 179, 179, 183, 190, 191, 196, 200, 214, 215, 216, 216, 233, 234, 252, 252, 252, 255, 256, 257, 259, 310, 312, 313, 313, 349], "ζ = 1/2*": [41, 42, 73, 75, 84, 84, 97, 97, 102, 114, 119, 134, 147, 150, 154, 155, 161, 173, 174, 178, 182, 184, 185, 189, 191, 193, 194, 208, 217, 218, 231, 234, 238, 245, 246, 249, 250, 252, 254, 257, 310, 315, 319, 329, 342], "ζ = 1": [72, 72, 77, 77, 78, 78, 80, 93, 99, 99, 127, 130, 139, 139, 150, 167, 176, 176, 184, 184, 184, 185, 186, 189, 193, 193, 195, 195, 203, 203, 239, 239, 241, 241, 245, 245, 245, 249, 253, 253, 324, 327, 327, 329, 330]}, "(ζ, ζ, 0)": {"ζ = 0": [0, 0, 0, 90, 91, 99, 99, 111, 111, 111, 132, 138, 139, 151, 151, 157, 168, 168, 171, 178, 179, 179, 183, 190, 191, 196, 200, 214, 215, 216, 216, 233, 234, 252, 252, 252, 255, 256, 257, 259, 310, 312, 313, 313, 349], "ζ = 1/4*": [29, 30, 55, 76, 86, 87, 99, 103, 104, 125, 129, 134, 140, 144, 151, 159, 160, 170, 173, 175, 184, 186, 188, 190, 191, 194, 199, 207, 214, 216, 227, 238, 239, 246, 247, 250, 250, 253, 258, 259, 307, 310, 320, 322, 345], "ζ = 1/2": [53, 56, 57, 61, 89, 94, 96, 98, 98, 111, 127, 130, 140, 141, 151, 163, 167, 167, 176, 179, 180, 181, 187, 189, 194, 197, 197, 211, 219, 220, 232, 232, 242, 243, 244, 246, 247, 252, 256, 259, 309, 310, 325, 333, 336]}, "(0, 0, ζ)": {"ζ = 0": [0, 0, 0, 90, 91, 99, 99, 111, 111, 111, 133, 138, 139, 151, 151, 157, 168, 168, 171, 178, 179, 179, 183, 190, 190, 196, 200, 215, 215, 216, 216, 232, 234, 252, 252, 252, 255, 257, 257, 259, 310, 312, 313, 313, 349], "ζ = 1/2*": [63, 63, 73, 76, 76, 83, 91, 92, 102, 102, 113, 142, 149, 149, 149, 179, 183, 183, 186, 186, 188, 188, 196, 200, 207, 207, 207, 210, 210, 219, 226, 226, 229, 233, 246, 246, 252, 252, 255, 256, 304, 304, 306, 306, 338], "ζ = 1": [72, 72, 77, 77, 78, 78, 80, 93, 99, 99, 127, 130, 139, 139, 150, 167, 176, 176, 184, 184, 184, 185, 186, 189, 193, 193, 195, 195, 203, 203, 239, 239, 241, 241, 245, 245, 245, 249, 253, 253, 324, 327, 327, 329, 330]}}, "density_of_states": {"bin_width_cm-1": 20, "percent_of_modes": [0, 1, 2, 7, 8, 5, 4, 7, 7, 16, 9, 9, 14, 0, 0, 7, 3, 0]}, "mean_frequency_cm-1": 187, "mean_frequency_by_element_cm-1": {"Ba": 110, "Sr": 136, "F": 223}, "debye_temperature_of_the_mean_frequency_K": 359, "widest_gap_cm-1": 34, "branch_groups": [{"branches": 40, "range_cm-1": [0, 259], "kinetic_energy_percent": {"F": 63, "Ba": 29}}, {"branches": 5, "range_cm-1": [293, 349], "kinetic_energy_percent": {"F": 93}}], "zero_point_energy_meV_per_atom": 34.8, "vibrational_free_energy_meV_per_atom": {"50 K": 34, "100 K": 31, "200 K": 15, "298 K": -13, "600 K": -138, "1000 K": -364}, "vibrational_entropy_J_per_K_mol_atoms": {"50 K": 2.7, "100 K": 9.5, "200 K": 22.1, "298 K": 31.0, "600 K": 47.7, "1000 K": 60.3}, "isochoric_heat_capacity_J_per_K_mol_atoms": {"50 K": 5.7, "100 K": 14.3, "200 K": 21.2, "298 K": 23.1, "600 K": 24.5, "1000 K": 24.8}, "isochoric_specific_heat_at_298_K_J_per_g_K": 0.419, "mean_on_site_force_constant_N_per_m": {"Ba": 119, "Sr": 108, "F": 59}, "rms_displacement_along_one_axis_at_298_K_Å": {"Ba": 0.089, "Sr": 0.09, "F": 0.112}, "rms_displacement_along_one_axis_at_0_K_Å": {"Ba": 0.037, "Sr": 0.041, "F": 0.066}, "rms_displacement_by_axis_at_298_K_Å": {"Ba": {"c": 0.089, "perpendicular to c": 0.09}, "Sr": {"c": 0.09, "perpendicular to c": 0.09}, "F": {"c": 0.112, "perpendicular to c": 0.112}}}, "ground_state": {"method": "r²SCAN", "program": "dft", "energy_above_hull_meV_per_atom": 8, "magnetic_order": "none"}, "notes_on_the_results": {"notes": ["The zone's boundary is listed only where a wave doubles the cell. The softest mode there has 85% of its kinetic energy on Ba and 15% on F, and moves the atoms mostly perpendicular to c. Ba moves furthest."]}, "run_times": {"this_property": ["r²SCAN single point, 60 runs: from 12 s (15 atoms, 32 k-points) to 36 s (30 atoms, 16 k-points) on 4 vCPUs (AMD EPYC), summing to 24 min.", "r²SCAN DFPT permittivity and Born charges with their ground state (15 atoms, 32 k-points, further k-points of its own for the field's response): 12 s on 16 vCPUs (AMD EPYC).", "phonopy, phonon spectrum and thermal properties from given force constants (15 atoms): 6 s on 4 vCPUs (AMD EPYC).", "phonopy, phonon density of states from given force constants (15 atoms): 4 s on 4 vCPUs (AMD EPYC).", "phonopy, phonon dispersion from given force constants (15 atoms): 2 s on 4 vCPUs (AMD EPYC).", "Together these used 1.7 vCPU-hours."]}}